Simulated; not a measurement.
{"material": "amorphous SiO₂/largely crystalline HfO₂ with an oxide layer of 75% Pr and 25% Gd", "family": "dipole layers between amorphous silica and largely crystalline hafnia", "design": {"dopant": "Pr", "codopant": "Gd", "share": 25}, "added_cations_1e14_per_cm2": {"Gd": 1.81, "Pr": 5.44}, "method": "Learned potentials made this structure. NEP89 quenched the two films, and PET-MAD relaxed them, and then, with every mass set to 25 u, melted the middle of the stack at 5000 K, held it at 3200 K for 4.5 ps, cooled it to 1400 K in 9 ps and then to 100 K, and relaxed it. r²SCAN in VASP at 420 eV (PAW, Γ point, dipole correction) then relaxed it for up to 12 steps, towards 0.12 eV/Å. Atoms tagged 0 stayed where the potentials put them, and those tagged 2 moved as one body. A threshold shift is the vacuum step of a blank, which is the same stack with a layer of HfO₂, less this stack's. The learned potential is poor for open 4f shells, so it melted Y in place of Gd, and only the DFT relaxation tells the two apart. There Gd is trivalent, with its 4f electrons held in the core, so their levels are left out of the gap. The learned potential is poor for open 4f shells, so it melted La in place of Pr, and only the DFT relaxation tells the two apart. There Pr is trivalent, with its 4f electrons held in the core, so their levels are left out of the gap. Our DFT code has no PAW file of Eu, Gd or Yb with 4f in the core, so VASP calculated these cells. The undoped ones are our DFT code's.", "check_against_measurements": "This method missed its check: for six elements, differences between mean shifts were 0.32 V off, where 0.25 was allowed and predicting no change gives 0.44. That supports a large change's direction, and not its size. The other quantities are unchecked. Measured with Gd alone, in other stacks: about −0.35 V from a cap of unknown dose, though +0.11 V without the gate's silicon overlayer (Caraveo-Frescas et al., Applied Physics Letters, 2012). No measured shift was compared for Pr.", "limits": "There is no silicon channel, gate metal or fixed charge, and the layer was put at the interface by hand. The potentials have no explicit long-range electrostatics. PET-MAD's energies favour large dipoles more than r²SCAN's do, so it probably exaggerates differences between layers. The slab's free faces can set its gap. The melt's height is fixed by an assumed volume for each oxide, which the added thickness mostly repeats.", "note": "This is one small glass. Its step scatters from glass to glass by 0.6 to 1.2 V, depending on the layer, so only the mean of many is a prediction. A state's shares are of its weight inside VASP's PAW spheres, and another division would give other shares.", "caution": "Some of these results are doubtful; see the notes after them.", "zero_of_the_shifts": "The blank only adds HfO₂ to HfO₂, which should shift nothing, yet its vacuum step lies 0.26 ± 0.05 V from that of the stack with no layer, for an unknown cause. So the zero of these shifts is unsure by about that much, and those from the blank were mostly more negative than the measured ones.", "threshold_shift_of_all_cells_V": {"mean": -0.551, "standard_error": 0.065, "cells": 128, "mean_from_the_stack_with_no_layer": -0.287}, "r2SCAN": {"vacuum_step_hafnia_less_silica_eV": -0.744, "slab_gap_eV": 4.304, "highest_filled_state_shares": {"O": 0.93, "Si": 0.0, "Hf": 0.05, "Gd": 0.0, "Pr": 0.01}, "lowest_empty_state_shares": {"O": 0.28, "Si": 0.02, "Hf": 0.33, "Gd": 0.11, "Pr": 0.26}, "threshold_shift_V": -0.883, "largest_force_left_eV_per_angstrom": 0.115, "dopants": {"Gd": {"effective_coordination_number": 5.06, "oxygen_bond_angstrom": 2.282, "share_of_its_oxygens_on_Si": 0.82, "share_of_its_oxygens_on_Hf": 0.09}, "Pr": {"effective_coordination_number": 5.34, "oxygen_bond_angstrom": 2.403, "share_of_its_oxygens_on_Si": 0.45, "share_of_its_oxygens_on_Hf": 0.5}}, "Si_O_Si_bridges": 42, "oxygens_on_one_Si": 12, "O_O_bonds": 0}, "structure_from_the_learned_potentials": {"cell_angstrom": [10.5, 10.5, 30.0], "elements": "O O O Si O Si Si Si O O O O O O Si O Si Si O O O O O O Si O Si O O Si Si Si O Si O O O Si Si O O O O O O O O Si O O O Si O Si O O O O O O Si O Si O Si O Si O Si O Si O O O O O O O Hf O O O O O O Hf Hf Hf O Hf O Hf O O Hf O O O O O O O O O O Hf O O Hf O O O O Hf O Hf Hf O O O O Hf O Hf O O Hf O O O Hf Hf O O Hf Hf Hf Hf O Hf Hf O O Hf O O O O Gd Pr Pr Gd Pr Pr O O O O O Pr O Pr O O", "tags": "10100011111111100111100011000101010111110011101110101110000000100111000011211211212212221111122212121121122211221111222221211221111121222221222111111111111111111111", "positions_angstrom": [[5.645, 7.512, 11.739], [4.009, 0.845, 6.05], [1.681, 2.526, 12.393], [4.506, 9.771, 6.165], [3.148, 3.468, 6.518], [2.521, 4.906, 7.114], [2.971, 5.15, 10.058], [9.264, 2.952, 9.53], [6.707, 4.282, 12.608], [9.135, 8.75, 10.368], [8.33, 10.029, 15.335], [1.773, 9.467, 14.464], [4.215, 5.815, 10.76], [9.898, 10.004, 12.76], [5.633, 1.082, 12.73], [4.399, 2.02, 8.41], [7.486, 9.611, 6.356], [4.233, 2.212, 10.089], [5.141, 1.511, 14.22], [2.701, 1.266, 10.236], [4.655, 1.512, 11.539], [7.993, 0.663, 6.215], [10.472, 0.589, 6.6], [8.596, 8.468, 5.942], [6.221, 9.004, 11.757], [7.891, 6.02, 14.537], [9.773, 7.464, 6.498], [3.448, 8.718, 5.454], [9.188, 4.302, 8.628], [1.498, 2.659, 13.987], [3.411, 1.947, 7.113], [9.264, 8.754, 11.998], [0.634, 7.739, 5.609], [1.717, 2.38, 10.804], [2.069, 1.305, 7.771], [3.804, 8.025, 14.675], [0.191, 0.935, 17.136], [6.99, 4.68, 14.177], [1.145, 7.114, 11.492], [8.192, 3.197, 10.702], [2.666, 6.396, 6.406], [0.243, 10.16, 8.995], [7.69, 8.749, 12.434], [5.538, 3.296, 10.244], [1.593, 5.689, 10.762], [9.349, 5.873, 6.425], [6.038, 9.645, 10.241], [2.246, 7.942, 14.19], [1.169, 8.1, 10.218], [8.902, 1.745, 8.494], [2.929, 3.536, 10.388], [9.834, 4.478, 7.139], [6.841, 5.496, 10.372], [6.788, 3.986, 11.004], [0.262, 2.681, 10.164], [1.863, 9.152, 7.294], [10.144, 7.732, 8.075], [6.03, 9.548, 5.584], [9.42, 3.087, 6.334], [0.948, 4.583, 7.288], [9.185, 1.55, 6.893], [3.348, 5.159, 8.471], [5.622, 6.54, 10.454], [7.209, 9.273, 7.919], [2.166, 7.961, 6.18], [10.167, 7.326, 12.223], [10.397, 8.652, 9.378], [2.223, 7.455, 12.63], [1.078, 0.036, 7.655], [4.611, 9.432, 7.763], [5.838, 8.989, 8.717], [5.655, 7.423, 9.106], [0.011, 4.186, 17.11], [9.15, 7.932, 17.138], [1.665, 4.256, 24.494], [5.867, 5.884, 18.958], [5.788, 7.732, 20.83], [4.104, 0.747, 24.544], [10.031, 0.952, 19.057], [5.937, 2.528, 18.744], [1.7, 2.51, 22.537], [4.17, 3.967, 17.099], [1.664, 0.756, 24.49], [6.916, 7.751, 24.494], [3.094, 0.622, 20.6], [5.541, 4.25, 23.02], [0.293, 4.253, 23.018], [8.209, 5.999, 24.118], [0.571, 4.309, 20.881], [7.229, 2.47, 20.317], [8.723, 2.55, 18.805], [1.995, 6.032, 20.409], [4.371, 0.811, 16.905], [4.106, 4.249, 24.544], [5.541, 0.748, 23.022], [9.354, 0.752, 24.546], [5.812, 0.782, 20.823], [1.702, 9.501, 22.536], [8.291, 7.892, 20.308], [9.357, 4.251, 24.544], [2.305, 1.541, 14.84], [0.556, 7.735, 20.867], [9.672, 2.504, 22.728], [5.912, 9.518, 18.838], [8.338, 4.184, 20.66], [8.208, 9.499, 24.12], [9.678, 9.504, 22.73], [4.424, 2.499, 22.731], [7.037, 9.498, 20.48], [3.366, 6.037, 18.673], [6.951, 6.002, 22.535], [9.676, 6.002, 22.725], [3.102, 7.74, 20.582], [4.551, 4.261, 19.146], [3.3, 9.417, 18.74], [9.873, 4.271, 19.153], [8.206, 2.501, 24.121], [4.426, 9.498, 22.728], [6.952, 9.496, 22.537], [6.916, 4.253, 24.491], [1.666, 7.75, 24.488], [4.487, 0.618, 19.005], [1.702, 5.998, 22.532], [9.83, 7.555, 19.052], [3.379, 2.42, 18.94], [4.426, 5.999, 22.728], [0.29, 0.755, 23.021], [8.328, 0.494, 20.138], [3.122, 4.295, 20.613], [5.834, 4.154, 20.848], [1.914, 9.417, 20.36], [2.104, 2.46, 20.548], [9.358, 7.749, 24.541], [0.581, 0.763, 20.84], [0.293, 7.75, 23.016], [5.544, 7.748, 23.021], [2.957, 5.998, 24.116], [2.956, 2.5, 24.119], [4.106, 7.748, 24.545], [7.231, 5.916, 20.393], [2.957, 9.498, 24.118], [6.95, 2.499, 22.538], [6.913, 0.75, 24.491], [4.625, 7.723, 19.026], [1.393, 6.945, 15.166], [7.796, 3.399, 14.848], [0.789, 2.586, 19.056], [8.617, 5.859, 18.845], [3.78, 10.402, 14.962], [0.012, 9.501, 16.043], [1.924, 2.66, 16.963], [8.78, 1.107, 13.811], [7.198, 7.972, 15.89], [10.132, 4.975, 15.144], [1.898, 4.071, 14.723], [5.586, 4.823, 14.986], [5.202, 7.586, 17.012], [5.389, 9.912, 12.84], [7.177, 1.325, 12.486], [3.753, 5.994, 16.023], [10.396, 2.573, 14.264], [5.878, 2.659, 16.238], [0.328, 9.425, 18.884], [0.664, 6.048, 18.902]]}, "structure_after_r2SCAN": {"cell_angstrom": [10.5, 10.5, 30.0], "elements": "O O O Si O Si Si Si O O O O O O Si O Si Si O O O O O O Si O Si O O Si Si Si O Si O O O Si Si O O O O O O O O Si O O O Si O Si O O O O O O Si O Si O Si O Si O Si O Si O O O O O O O Hf O O O O O O Hf Hf Hf O Hf O Hf O O Hf O O O O O O O O O O Hf O O Hf O O O O Hf O Hf Hf O O O O Hf O Hf O O Hf O O O Hf Hf O O Hf Hf Hf Hf O Hf Hf O O Hf O O O O Gd Pr Pr Gd Pr Pr O O O O O Pr O Pr O O", "tags": "10100011111111100111100011000101010111110011101110101110000000100111000011211211212212221111122212121121122211221111222221211221111121222221222111111111111111111111", "positions_angstrom": [[5.491, 7.457, 11.706], [4.009, 0.845, 6.05], [1.663, 2.45, 12.312], [4.506, 9.771, 6.165], [3.148, 3.468, 6.518], [2.521, 4.906, 7.114], [2.921, 5.071, 10.026], [9.26, 2.945, 9.526], [6.583, 3.973, 12.596], [9.147, 8.784, 10.405], [8.018, 9.444, 15.364], [1.684, 8.931, 14.453], [4.144, 5.748, 10.745], [9.821, 9.599, 13.038], [5.583, 0.931, 12.694], [4.399, 2.02, 8.41], [7.486, 9.611, 6.356], [4.228, 2.159, 10.067], [4.997, 1.31, 14.15], [2.712, 1.183, 10.202], [4.694, 1.444, 11.479], [7.993, 0.663, 6.215], [10.472, 0.589, 6.6], [8.596, 8.468, 5.942], [6.152, 8.906, 11.719], [7.834, 5.522, 14.478], [9.773, 7.464, 6.498], [3.448, 8.718, 5.454], [9.188, 4.302, 8.628], [1.381, 2.337, 13.882], [3.411, 1.947, 7.113], [9.185, 8.536, 12.022], [0.634, 7.739, 5.609], [1.712, 2.3, 10.732], [2.069, 1.305, 7.771], [3.75, 7.464, 14.574], [-0.049, 0.234, 16.842], [6.889, 4.214, 14.177], [1.016, 6.903, 11.402], [8.177, 3.169, 10.685], [2.666, 6.396, 6.406], [0.243, 10.16, 8.995], [7.597, 8.545, 12.367], [5.516, 3.256, 10.183], [1.461, 5.54, 10.575], [9.349, 5.873, 6.425], [6.025, 9.623, 10.237], [2.188, 7.425, 14.16], [1.131, 8.039, 10.251], [8.902, 1.745, 8.494], [2.919, 3.46, 10.344], [9.834, 4.478, 7.139], [6.781, 5.453, 10.446], [6.746, 3.904, 10.983], [0.269, 2.646, 10.099], [1.863, 9.152, 7.294], [10.144, 7.732, 8.075], [6.03, 9.548, 5.584], [9.42, 3.087, 6.334], [0.948, 4.583, 7.288], [9.185, 1.55, 6.893], [3.348, 5.159, 8.471], [5.546, 6.487, 10.43], [7.209, 9.273, 7.919], [2.166, 7.961, 6.18], [10.018, 7.064, 12.084], [10.391, 8.652, 9.394], [2.079, 7.021, 12.587], [1.078, 0.036, 7.655], [4.611, 9.432, 7.763], [5.838, 8.989, 8.717], [5.655, 7.423, 9.106], [-0.183, 3.407, 16.974], [9.053, 7.044, 16.819], [1.46, 3.459, 24.237], [5.652, 5.076, 18.765], [5.591, 6.956, 20.604], [3.898, -0.05, 24.287], [9.815, 0.171, 18.784], [5.726, 1.789, 18.562], [1.495, 1.712, 22.28], [3.912, 3.255, 16.933], [1.458, -0.041, 24.233], [6.711, 6.953, 24.238], [2.88, -0.172, 20.368], [5.336, 3.453, 22.764], [0.088, 3.456, 22.761], [8.004, 5.202, 23.861], [0.343, 3.539, 20.648], [7.025, 1.686, 20.095], [8.513, 1.771, 18.588], [1.77, 5.262, 20.175], [4.251, 0.138, 16.705], [3.901, 3.452, 24.288], [5.336, -0.049, 22.765], [9.149, -0.045, 24.289], [5.604, -0.002, 20.587], [1.497, 8.704, 22.279], [8.064, 7.134, 19.986], [9.152, 3.454, 24.287], [2.12, 1.086, 14.594], [0.326, 6.959, 20.609], [9.468, 1.707, 22.471], [5.702, 8.756, 18.622], [8.102, 3.403, 20.421], [8.002, 8.702, 23.863], [9.472, 8.707, 22.474], [4.219, 1.702, 22.474], [6.843, 8.726, 20.239], [3.159, 5.284, 18.488], [6.746, 5.204, 22.278], [9.47, 5.204, 22.468], [2.866, 6.975, 20.371], [4.315, 3.495, 18.978], [3.096, 8.649, 18.527], [9.658, 3.479, 18.945], [8.001, 1.704, 23.864], [4.221, 8.701, 22.471], [6.747, 8.698, 22.28], [6.711, 3.456, 24.234], [1.46, 6.952, 24.231], [4.286, -0.159, 18.779], [1.497, 5.2, 22.275], [9.633, 6.773, 18.779], [3.177, 1.636, 18.732], [4.221, 5.202, 22.471], [0.085, -0.043, 22.764], [8.117, -0.295, 19.861], [2.87, 3.51, 20.385], [5.607, 3.359, 20.64], [1.69, 8.641, 20.113], [1.892, 1.647, 20.312], [9.152, 6.952, 24.284], [0.364, -0.052, 20.584], [0.088, 6.953, 22.759], [5.339, 6.951, 22.764], [2.752, 5.201, 23.86], [2.751, 1.703, 23.862], [3.901, 6.951, 24.288], [7.03, 5.145, 20.154], [2.752, 8.7, 23.862], [6.744, 1.702, 22.281], [6.708, -0.048, 24.234], [4.409, 6.965, 18.852], [1.286, 6.425, 15.101], [7.645, 2.895, 14.827], [0.566, 1.779, 18.85], [8.425, 5.077, 18.634], [3.674, 9.955, 14.701], [-0.238, 8.775, 15.78], [1.717, 1.982, 16.788], [8.62, 0.764, 14.037], [6.955, 7.356, 15.795], [10.025, 4.581, 15.169], [1.805, 3.648, 14.778], [5.507, 4.37, 15.006], [5.002, 6.837, 16.918], [5.259, 9.768, 12.782], [7.158, 1.015, 12.508], [3.55, 5.321, 15.908], [10.267, 2.31, 14.082], [5.726, 2.127, 16.187], [0.108, 8.653, 18.585], [0.465, 5.28, 18.661]]}, "notes_on_the_results": {"known_limit": "Where our DFT code holds a lanthanide's 4f shell in the core, it uses pslibrary's PAW files with an added f projector. That projector was set by agreement with VASP, so a repeat in VASP isn't wholly independent. "}, "run_times": ["melt and quench of 2 cells with the learned potential PET-MAD, 64 runs (164 atoms): 1,934 to 5,823 s each on 4 vCPUs (AMD EPYC, Intel Xeon).", "r²SCAN relaxation in VASP, 128 runs (164 atoms): 898 to 4,539 s each on 16 vCPUs (AMD EPYC, Intel Xeon).", "HSE06 single point in VASP, 4 runs (164 atoms): 1,324 to 2,390 s each on 16 vCPUs (AMD EPYC, Intel Xeon)."]}